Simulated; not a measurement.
{"formula": "YP3O9", "space_group": "C222_1", "property": "band gap", "method": {"name": "HSE06, without phonons or spin–orbit coupling, but for the values that name the coupling", "program": "dft"}, "notes": ["Coordinates of k are in the reciprocal axes of the conventional cell."], "structure": {"cell": {"a": 8.402, "b": 10.953, "c": 7.153}, "sites": [["Y", "4a", 0.1237, 0, 0], ["P", "4a", 0.7495, 0, 0], ["P", "8c", 0.0136, 0.3229, 0.457], ["O", "4b", 0, 0.3748, 0.25], ["O", "8c", 0.0163, 0.19, 0.0358], ["O", "8c", 0.1368, 0.3896, 0.9502], ["O", "8c", 0.1516, 0.0213, 0.6723], ["O", "8c", 0.1623, 0.3726, 0.5385]], "relaxed_in": "r²SCAN", "starting_structure": "a calculated one from the Alexandria database"}, "values": {"band_gap_eV": 7.61, "gap_type": "direct", "valence_top_at": "Γ", "conduction_bottom_at": "Γ", "least_direct_gap_eV": 7.61, "band_gap_with_spin_orbit_eV": 7.61}, "ground_state": {"method": "r²SCAN", "program": "dft", "energy_above_hull_meV_per_atom": 11, "band_gap_eV": 6.41, "magnetic_order": "none"}, "notes_on_the_results": {"notes": ["The valence bands are as high at the zone-boundary point k = (0, 0, 0.5), to within 0.01 eV.", "Spin–orbit coupling doesn't change the gap in r²SCAN on this structure, and so is taken not to change HSE06's.", "The remaining notes are on the crystal's structure and ground state.", "The crystal lies 11 meV per atom above another structure of this formula, a measured one (COD 1533452) in space group P2_1/m."], "on_the_method": {"known_error": "In our tests on 19 crystals other than halides to which it gave over 6 eV, HSE06 missed the measured gap, mostly an edge of absorption, by 0.65 eV on average, and was usually too narrow."}}, "run_times": {"this_property": ["HSE06 single point with band energies (26 atoms, 3×3×3 k-mesh, bands at 5 k-points): 27 s on 16 vCPUs (AMD EPYC).", "r²SCAN+SOC single point with band energies (26 atoms, 32 k-points, with a search for the band edges over many further k-points): 70 s on 16 vCPUs (AMD EPYC).", "Together these used 26 vCPU-minutes.", "Of these, the runs added for a study of the band edges with spin–orbit coupling (methods run: r²SCAN+SOC) used 19 vCPU-minutes.", "A calculation may also rest on runs that weren't added for it."]}}